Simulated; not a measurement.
{"formula": "In2O3", "space_group": "Ia-3", "property": "point defect", "of": {"defect": "Ti on In's site", "site": ["In", "24d", 0.2839, 0, 0.25]}, "method": {"name": "r²SCAN supercell at one k-point, searched from several starting structures in PBEsol, corrected for its size, and set against HSE06's band edges", "program": "VASP 6.6.1, with our DFT code for the band edges and the permittivity, and pydefect 0.10.1 for the correction", "known_error": "Twenty donors' levels were 0.15 eV from measured ones on average, but the seven deeper than 0.1 eV were 0.4 off and the worst 1.4; formation energies were 0.5 eV off for Schottky and Frenkel pairs, nearly all in halides, and a like calculation of neutral oxygen vacancies was 0.8 eV off. This method failed a later check on 3d metals on a host atom's site, though it would have passed without the cases in Ge. It missed 8 of 35 measured levels, and we allowed at most a fifth. With each missed one put at a band edge, it was off by 19% of the gap on average, and a guess of mid-gap by 23%. That leaves out 10 more, which it hadn't been run for. Of the 19 in hosts other than Ge it missed 1, and was off by 10%, against that guess's 24%."}, "notes": ["A DX centre isn't ruled out, since the search has missed that deep state of charge −1 in other such donors. Only the nearest neighbours are listed, so longer bonds may be left out. An element's sites are numbered in the order in which the structure lists them.", "The remaining notes are on the crystal's structure and ground state.", "The gap of an oxide of Zn, Cd, In or tetravalent Sn in r²SCAN is often half the real one."], "caution": "Some of these results are doubtful; see the notes after them.", "structure": {"cell": {"a": 10.158}, "sites": [["In", "8a", 0, 0, 0], ["In", "24d", 0.2839, 0, 0.25], ["O", "48e", 0.0954, 0.1402, 0.6321]], "relaxed_in": "r²SCAN", "starting_structure": "a measured one from the Crystallography Open Database"}, "values": {"stable_charges": null, "transition_levels": null, "formation_energy_with_fermi_level_at_valence_band_top_eV": null, "formation_energy_with_fermi_level_in_mid_gap_eV": null}, "ground_state": {"method": "r²SCAN", "program": "our DFT code", "energy_above_hull_meV_per_atom": 0, "magnetic_order": "none"}, "notes_on_the_results": {"notes": ["Charges from +1 to −1 were calculated, in a supercell of 80 atoms whose images lie 10.2 Å apart. There, at one mean-value k-point, away from Γ, VASP relaxed 18 defect structures with PBEsol, and then, with r²SCAN, the best at each charge that the defect held. A relaxation stops, often at its first step in the second functional, once it is predicted to gain under 4 meV more in the first or 8 meV in the second, and that gain is counted. One that runs out of steps may have up to 50 meV left. The size correction (after Kumagai and Oba) uses a static permittivity of 10.5. Each of two sites of In had its own search through the charges. The numbers here are for the site In2, on which the defect costs least in PBEsol at a charge of +1.", "The band edges are HSE06's, by our DFT code, 2.6 eV apart. Aligned by the mean electrostatic potential, HSE06's valence-band top lies 0.72 eV below r²SCAN's, and its conduction-band bottom 0.21 eV above r²SCAN's, whose gap is 1.66 eV with the supercell's settings. Unless it is said below, a deep level stays put while those edges move, so its depth changes by that edge's shift.", "The defect's levels aren't settled, since at a charge of −1 a run didn't finish or didn't settle.", "The study goes on without counting those runs of the defect, so none of the numbers below is settled. That leaves no calculated state at a charge of −1, though one there may be stable. It may lie far lower, so any formation energy below may be far too high, and any charge beyond those that were calculated is a guess. As the Fermi level rises through the gap, the defect's charge goes from +1 to 0. (+1/0) is shallow: no deeper state of its electron was found, and a hydrogen-like model with a calculated band mass of 0.21 free-electron masses binds it by roughly 0.026 eV.", "At a charge of +1, it has 6 O at 1.95 to 2.13 Å, where In had 6 O at 2.14 to 2.23 Å.", "Formation energy, not settled: −1.45 eV with the Fermi level in mid-gap (−2.75 eV at the valence-band top and −0.18 eV at the conduction-band bottom), under the conditions of growth that favour the defect most, with chemical potentials, counted from the elements at 0 K, of −3.85 eV for Ti and −0.03 eV for In, in equilibrium with solid InO from Alexandria and solid TiO₂ from the Materials Project. Where the energy is below zero, the defect would form until it had moved the Fermi level.", "At a charge of −1 at least one starting structure didn't settle, or rearranged the whole cell, and is left out. Where Ti has a partly filled d or f shell, its levels are less sure, since r²SCAN misplaces such a shell.", "The levels on the other site are only for information, and are from r²SCAN's energies, counted from HSE06's valence-band top. On In1 it costs 0.15 eV more in mid-gap, and has (+1/0) shallow, about 0.026 eV from the conduction-band bottom by a hydrogen-like model."]}, "run_times": {"this_property": ["Our DFT code, r²SCAN single point (40 atoms, 3×3×3 k-mesh): 7 s on 4 vCPUs (AMD EPYC).", "Our DFT code, HSE06 single point with band energies (40 atoms, 3×3×3 k-mesh, bands at 4 k-points): 1.7 min on 32 vCPUs (AMD EPYC).", "Our DFT code, r²SCAN single point with band energies (40 atoms, 32 k-points, bands at 4 k-points): 18 s on 4 vCPUs (AMD EPYC).", "Our DFT code, r²SCAN DFPT Γ-point phonons, permittivity and Born charges with their ground state (40 atoms, 3×3×3 k-mesh, 3×3×3 k-mesh for the density and further k-points of its own for the field's response): 2.6 min on 16 vCPUs (AMD EPYC).", "pydefect, finite-size charge corrections, 17 runs: 2 to 3 s each on 4 vCPUs (Intel Xeon), summing to 40 s.", "Its runs, timed or not, include those on the perfect crystal, and any on an element, but not those behind its hull of competing phases."]}}